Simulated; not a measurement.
{"formula": "Ti3PtC", "space_group": "Cmcm", "property": "relaxed structure and formation energy", "method": {"name": "r²SCAN", "program": "dft", "known_error": "On alloys and other crystals with few anions or none in our tests, it missed measured formation enthalpies by 0.05 eV per atom and volumes by 1.5% on average. Its competing phases and elements may have used any of our builds. Put on one zero, their energies agreed within 0.13 meV per atom in nine of ten, but about one magnetic run in fifty ended in another state."}, "notes": ["A learned potential took the relaxation's first steps, and DFT finished it. No distortion of lower symmetry was looked for, except any that an order of spins or orbitals brings, so the crystal may be unstable against one.", "The values with spin–orbit coupling rest on a further run, with no atom moved. All the others leave it out.", "The hull is built from a list of measured and predicted phases of these elements, in the same method. Most of those were relaxed by a learned potential and then loosely by DFT, which in a few left the potential's cell as it was.", "In our tests the cohesive energies of 22 transition metals missed by 0.4 eV per atom on average, and a compound carries its elements' errors in proportion.", "The states at the Fermi level are averaged over about 0.1 eV.", "A label such as Ti1 counts that element's sites, in the structure's order.", "The formation energy is relative to ω-Ti (lower in r²SCAN than its usual form), fcc Pt and graphite."], "structure": {"cell": {"a": 3.063, "b": 11.066, "c": 8.33}, "sites": [["Ti", "4c", 0, 0.0498, 0.25], ["Ti", "8f", 0, 0.3754, 0.0544], ["Pt", "4c", 0, 0.7457, 0.25], ["C", "4a", 0, 0, 0]], "relaxed_in": "r²SCAN", "before_relaxation": {"source": "a calculated one from the Alexandria database", "space_group": "Cmcm", "cell": {"a": 3.087, "b": 11.08, "c": 8.356}, "sites": [["Ti", "4c", 0, 0.0492, 0.25], ["Ti", "8f", 0, 0.3753, 0.0533], ["Pt", "4c", 0, 0.7463, 0.25], ["C", "4a", 0, 0, 0]]}}, "values": {"formation_energy_eV_per_atom": -0.904, "energy_above_hull_meV_per_atom": 34, "cohesive_energy_eV_per_atom": 6.37, "band_gap_eV": 0.0, "states_at_fermi_level_per_eV_per_atom": 0.49, "unenhanced_sommerfeld_coefficient_mJ_per_K2_per_mol_of_atoms": 1.15, "density_g_per_cm3": 8.25, "volume_Å3_per_atom": 14.12, "magnetic_order": "none", "formation_energy_with_spin_orbit_eV_per_atom": -0.904, "band_gap_with_spin_orbit_eV": 0.0, "states_at_fermi_level_with_spin_orbit_per_eV_per_atom": 0.49, "dimensions_of_bonding": 3, "is_polar": false, "nearest_neighbours_Å": {"Ti–C": 2.11, "Ti–Pt": 2.65}, "neighbours": {"Ti1": "2 C at 2.15 Å (150° apart), 2 Pt at 2.65 Å and 10 Ti (4 at 2.95, 2 at 3.06 and 4 at 3.08 Å)", "Ti2": "2 C at 2.11 Å (93° apart), 3 Pt (2 at 2.66 and 1 at 2.87 Å) and 10 Ti at 2.90 to 3.30 Å", "Pt": "8 Ti (2 at 2.65, 4 at 2.66 and 2 at 2.87 Å) and 2 Pt at 3.06 Å", "C": "6 Ti (4 at 2.11 and 2 at 2.15 Å) [CTi₆ octahedron, angles 87 to 93°]"}, "lowest_mixture_of_other_formulas": [{"formula": "Ti5Pt3", "space_group": "P-4m2", "share_of_atoms": 0.48, "formation_energy_eV_per_atom": -0.866, "structure_is_by_analogy": true}, {"formula": "Ti6C5", "space_group": "C2/m", "share_of_atoms": 0.44, "formation_energy_eV_per_atom": -0.984, "structure_is_from": "Alexandria"}, {"formula": "Ti3Pt", "space_group": "Pm-3n", "share_of_atoms": 0.08, "formation_energy_eV_per_atom": -0.694, "structure_is_from": "the Materials Project"}], "energy_above_that_mixture_meV_per_atom": 1}, "notes_on_the_results": {"notes": ["The crystal lies 34 meV per atom above another structure of this formula, one from Alexandria in space group R-3c. That structure has a formation energy of −0.938 eV per atom and 14.2 Å³ per atom, and is listed with 10 atoms in its primitive cell. On its own mesh of k-points, that structure's gap is zero in r²SCAN.", "No lower state came from starting with parallel spins."]}, "run_times": {"relaxation_and_ground_state": ["The learned potential PET-MAD, first guess at the structure, which DFT may not use (10 atoms): 11 s on 4 vCPUs (AMD EPYC).", "r²SCAN single point, 5 runs (10 atoms): from 18 s (288 k-points, light settings) to 32 s (648 k-points) on 4 vCPUs (Intel Xeon), summing to 2.1 min.", "r²SCAN relaxation, 2 runs (10 atoms): 8 s (288 k-points, 6 steps) and 16 s (648 k-points, 5 steps) on 16 vCPUs (Intel Xeon).", "r²SCAN single point with band energies (10 atoms, 432 k-points, bands at 286 k-points): 21 s on 16 vCPUs (Intel Xeon).", "r²SCAN single point with density of states (10 atoms, 144 k-points, 1,152-point k-mesh for the density of states): 6 s on 16 vCPUs (AMD EPYC).", "r²SCAN+SOC single point with density of states (10 atoms, 144 k-points, 1,152-point k-mesh for the density of states): 16 s on 16 vCPUs (AMD EPYC).", "Together these used 27 vCPU-minutes."]}}